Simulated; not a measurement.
{"title": "HBr breaking its H–Br bond, on bare NiSi(010), in the setting Pnma, whose b is the shortest axis", "sort": "an etchant's dissociation", "process": "chemical etching, by neutral molecules or atoms in a vacuum, with no ions, light or solvent", "equation": "the surface + HBr(g) → Br (on 2 Ni and 1 Si) + H (on 1 Si)", "notation": "A star marks an atom that is bound to the rest of the solid, a dot a dangling bond, and (g) one molecule or atom in the gas.", "surface": "bare NiSi(010), in the setting Pnma, whose b is the shortest axis.", "molecules": ["HBr, hydrogen bromide"], "series": [{"series": "A molecule breaks one of its bonds on a bare surface (the surface: bare NiSi(010), in the setting Pnma, whose b is the shortest axis)", "what_changes": "the etchant", "here": "HBr"}, {"series": "A molecule breaks one of its bonds on a bare surface (the etchant: HBr)", "what_changes": "the surface and its site", "here": "bare NiSi(010), in the setting Pnma, whose b is the shortest axis"}], "method": {"slab": "The slab was cut from the bulk crystal, with 5 atomic layers. The lowest 2 are held at the bulk's places. For this record DFT relaxed all but the 32 held atoms of the slab's 80 (Ni₄₀Si₄₀), in a periodic cell of 10.18 by 11.09 Å at 90° (1.13 nm²) that is 22.5 Å high.", "dft": "Plane-wave PAW DFT, with a cutoff of 510 eV (around which the plane waves fade out), a 3×3 mesh of k-points shifted from Γ by 0.5 and 0.5 of a step, Gaussian smearing of 0.2 eV and a dipole correction. Each gas is one molecule in a box, at the same cutoff. Structures were converged on r²SCAN+rVV10's own forces, to 0.03 eV/Å unless a doubt says otherwise, by our optimiser, in which a learned potential only chooses the next point. Each energy is then a single point with a search for lower electronic states, magnetic ones included. The values in rev-vdW-DF2 and RPBE are such single points on r²SCAN+rVV10's structures, and not those methods' own minima or saddles. RPBE has no dispersion term, so can put a state that dispersion binds, as it does a large adsorbed molecule, far too high.", "search": "Paths were searched with the potential PET-MAD (PET-MAD-S 1.6, learned from r²SCAN without spin), with D3(BJ) added. From 16 choices of reacting atoms it relaxed 105 poses with the bonds half made, tried to climb from 16 of them to saddles, and drove the bonds from 10 other starts, and found 12 paths, repeats included. The choices were of these sorts: with Br drawn to Ni and H to Si; with Br drawn to Si and H to Ni; with Br drawn to Si and H to Si; with Br drawn to Ni and H to Ni. One of the lowest paths was then tried in DFT. A lower path, or another reaction altogether, may exist. Any barrier between the gas and the path's start wasn't searched for in DFT. Beside those counts, a second search from 40 new starts, with another learned potential, offered DFT one further path. The lowest product was sought from poses of the whole gas, and then by 406 relaxations in another learned potential, with the fragments set down at random sites or as in like cases' products. DFT relaxed 4 of the forms that those searches gave. The times that are listed leave out those searches' runs on the potentials.", "zero_point_terms": "They are harmonic, from the vibrations of 13 atoms at and around the reacting bonds, with all the others held."}, "known_errors": ["This sort of step hasn't been checked against measurements. Where 17 saddles from the same search were set against experiments, mostly for small molecules on silicon and metals, r²SCAN+rVV10's energy from the gas was off by 0.38 eV on average (70% of their mean size), and too low in 16. In a related check of 14 measured bonds of H, O, Cl and I atoms to metals, r²SCAN+rVV10 overbound by a mean 12% (28% in the four with a halogen), where RPBE erred by 5%.", "In a random 44 steps with a whole barrier, a harder search from another seed moved that by a mean 0.04 eV (3%), and lowered no highest saddle by over 0.05 eV, but in two it found only a barrier 0.3 or 0.5 eV (5 or 48%) higher. Of eight with a partial or stray path, it lowered one by 1.05 eV (75% of those barriers' mean). Of 11 with no barrier, it gave a saddle in one. ", "Energies are electronic ones, extrapolated to no smearing, with no zero-point, thermal or entropy terms and no spin–orbit coupling. They hold for this slab and coverage, and the slab's size wasn't varied for this case."], "reacting_bonds": {"mechanism_searched": "One H–Br bond parts. The halves were drawn towards open atoms of the surface, but are free to end anywhere, or to part further.", "site_and_mechanism": "with Br drawn to Si and H to Si", "bonds_to_break": ["Br81–H82"], "pairs_that_the_search_drew_together": ["Si73–Br81", "Si77–H82"]}, "outcome": "No barrier was found along this path. DFT followed it downhill to the reacted state. It starts 0.17 eV below the reactants apart, with the gas's nearest atom 3.1 Å from one of the surface's. The gas can also stay whole, as the adsorbed complex, and the barrier from that is unknown. The lowest product found is Br (on 1 Si) + H (on 1 Si).", "values": [{"quantity": "barrier from the path's start to its end", "definition": "No saddle was found, in r²SCAN+rVV10. The other methods didn't test that.", "eV": {"r²SCAN+rVV10": 0.0}}, {"quantity": "adsorption energy"}, {"quantity": "reaction energy", "definition": "The energy of the path's end less that of the reactants apart. It's negative where the step releases energy. The product is the minimum in which this path ends, and may not be the lowest.", "eV": {"r²SCAN+rVV10": -1.97, "rev-vdW-DF2": -1.75, "RPBE": -1.23}, "agreement": "The slab's 2 methods with dispersion agree on the sign, and span 0.22 eV, or 11% of r²SCAN+rVV10's value. RPBE, without dispersion, has the same sign as r²SCAN+rVV10.", "zero_point_term_to_add_eV": {"r²SCAN+rVV10": 0.06}}, {"quantity": "reaction energy to the lowest product found", "definition": "The energy of the same bond's splitting, to the lowest product of a separate search over sites and conformers, which a learned potential proposed and DFT relaxed. No path to that product was calculated. This case's series take this value. In it Br81 is bonded to Si79; H82 is bonded to Si77.", "eV": {"r²SCAN+rVV10": -2.36, "rev-vdW-DF2": -2.08, "RPBE": -1.68}, "agreement": "The slab's 2 methods with dispersion agree on the sign, and span 0.28 eV, or 12% of r²SCAN+rVV10's value. RPBE, without dispersion, has the same sign as r²SCAN+rVV10."}], "states": {"about": "All of these are r²SCAN+rVV10's, unless a key names another method. An atom's number is its place in the cell, and a bonded neighbour is any atom within about 1.3 times the sum of the covalent radii, which at a saddle can be a mere contact. Energies count from the surface before the step, with any arriving gas far away. Stiff vibrations are the harmonic ones above 1300 cm⁻¹, of the atoms around the reacting bonds alone. Bader's charges are left out where their basins were doubtful, and on a slab with covalent bonds between like atoms, where their signs can mislead. Löwdin's are on another scale, and are too positive by the electrons that their orbitals miss, as their mean shows. Where a molecule has no bound empty level, its LUMO is a state of its box. The dipole is the whole cell's, and is positive where its positive end is on top.", "in_order": [{"state": "the surface before the step", "is": "a minimum", "bonded_neighbours_Å": {"Si73": "Ni71 2.22, Ni65 2.34, Ni53 2.36, Ni49 2.36, Si61 2.46", "Si77": "Ni66 2.22, Ni70 2.34, Ni51 2.36, Ni53 2.36, Si60 2.46"}, "loewdin_charges_e": {"Si73": -0.29, "Si77": -0.29, "mean of all atoms": 0.12}, "work_function_eV": 4.78, "dipole_e_Å": 0.1}, {"state": "the arriving gas", "is": "a molecule of HBr", "lengths_Å": {"Br81–H82": 1.42}, "stiff_vibrations_per_cm": [2637], "bonded_neighbours_Å": {"Br81": "H82 1.42", "H82": "Br81 1.42"}, "loewdin_charges_e": {"Br81": -0.14, "H82": 0.22, "mean of all atoms": 0.04}, "homo_lumo_gap_eV": {"r²SCAN+rVV10": 6.8}}, {"state": "the adsorbed complex", "is": "a minimum off the path, the lowest that was found with the gas whole, which may lie at another site", "lengths_Å": {"Br81–H82": 1.48, "H82–Ni66": 2.21, "H82–Si77": 2.54}, "stiff_vibrations_per_cm": [1896], "bonded_neighbours_Å": {"Ni66": "Si62 2.21, Si77 2.21, Si58 2.25, Si74 2.33", "Si77": "Ni66 2.21, Ni70 2.34, Ni51 2.35, Ni53 2.38, Si60 2.45", "Br81": "H82 1.48", "H82": "Br81 1.48"}, "loewdin_charges_e": {"Ni66": 0.51, "Si77": -0.3, "Br81": -0.11, "H82": 0.12, "mean of all atoms": 0.12}, "work_function_eV": 4.9, "dipole_e_Å": 0.03}, {"state": "the path's start", "is": "no minimum, but the point from which DFT's free relaxation began, as the potential's search placed it", "energy_eV": -0.17, "lengths_Å": {"Br81–H82": 1.42, "Si73–Br81": 4.2, "Si77–H82": 3.14}}, {"state": "the path's end", "is": "a minimum", "energy_eV": -1.97, "lengths_Å": {"Br81–H82": 3.29, "Si73–Br81": 2.74, "Si77–H82": 1.5}, "stiff_vibrations_per_cm": [2130], "bonded_neighbours_Å": {"Si73": "Ni71 2.22, Ni53 2.30, Ni49 2.38, Ni65 2.41, Si61 2.46, Br81 2.74", "Si77": "H82 1.50, Ni66 2.28, Ni53 2.38, Ni70 2.45, Ni51 2.46, Si60 2.47", "Br81": "Ni69 2.51, Ni65 2.55, Si73 2.74", "H82": "Si77 1.50"}, "loewdin_charges_e": {"Si73": -0.16, "Si77": -0.17, "Br81": -0.25, "H82": -0.05, "mean of all atoms": 0.12}, "work_function_eV": 4.86, "dipole_e_Å": 0.06, "other_bonds_since_the_reactants": "Ni65–Br81 and Ni69–Br81 formed"}]}, "structures": {"about": "Positions in Å of the reacting groups and the atoms that hold them, with the vacuum along +z. The minima and saddles are r²SCAN+rVV10's. The slab is periodic in its plane, so two bonded atoms may be printed a cell apart.", "the path's start": "Ni49 -0.01 1.67 11.25; Ni51 5.08 1.67 11.26; Ni53 2.54 1.10 11.26; Si60 6.01 -0.54 11.16; Si61 3.49 3.32 11.16; Ni65 2.46 4.93 12.51; Ni66 2.43 -1.41 12.61; Ni69 4.97 4.19 12.62; Ni70 5.01 -2.16 12.53; Ni71 -0.12 4.19 12.59; Si73 1.58 2.77 12.61; Si77 4.13 0.02 12.66; Br81 3.12 2.21 16.49; H82 3.59 1.36 15.45", "the path's end": "Ni49 0.00 1.67 11.26; Ni51 5.09 1.70 11.16; Ni53 2.58 1.12 11.31; Si60 5.95 -0.50 11.19; Si61 3.50 3.37 11.13; Ni65 2.45 5.04 12.63; Ni66 2.46 -1.41 12.61; Ni69 4.90 4.24 12.74; Ni70 5.00 -2.19 12.50; Ni71 -0.10 4.17 12.59; Si73 1.63 2.77 12.60; Si77 4.15 0.09 12.77; Br81 3.31 3.65 14.59; H82 4.58 0.65 14.10"}, "notes_on_the_results": {"doubts": ["This five-layer slab takes a (1×2) distortion of up to 0.5 Å, which is calculated and not a measured one, and an adsorbate can change it."]}, "run_times": ["search for the step's paths with the learned potential PET-MAD and D3(BJ) (82 atoms): 1,065 s on 16 vCPUs (AMD EPYC).", "starts for a second search with the learned potential PET-MAD and D3(BJ) (82 atoms): 344 s on 8 vCPUs (AMD EPYC).", "searches for saddles and their ends with a learned potential, and not DFT (82 atoms): 48 s on one shared H100.", "single points on a second search's paths with the learned potential PET-MAD and D3(BJ) (82 atoms): 46 s on 4 vCPUs (AMD EPYC).", "r²SCAN+rVV10 relaxation, with the learned potential PET-MAD choosing the steps, 7 runs (80 to 82 atoms): 124 to 337 s each on 16 vCPUs (AMD EPYC, AMD EPYC 9755, Intel Xeon).", "r²SCAN+rVV10 single point, with a search for lower electronic states, 9 runs (80 to 82 atoms): 342 to 897 s each on 16 vCPUs (AMD EPYC, AMD EPYC 9755, Intel Xeon, Intel Xeon 6975P-C).", "r²SCAN+rVV10 relaxation of a molecule in the DFT code, with the learned potential PET-MAD choosing the steps (2 atoms): 11 s on 8 vCPUs (AMD EPYC).", "r²SCAN+rVV10 single point of a molecule in the DFT code, with a search for lower electronic states (2 atoms): 13 s on 8 vCPUs (AMD EPYC).", "r²SCAN+rVV10 search for saddles and their ends in the DFT code, with the learned potential PET-MAD choosing the steps (82 atoms): 525 s on 16 vCPUs (AMD EPYC).", "rev-vdW-DF2 single point, with a search for lower electronic states, 2 runs (80 to 82 atoms): 200 to 353 s each on 16 vCPUs (AMD EPYC, AMD EPYC 9755).", "RPBE single point, with a search for lower electronic states, 2 runs (80 to 82 atoms): 220 to 372 s each on 16 vCPUs (AMD EPYC, Intel Xeon 6975P-C).", "rev-vdW-DF2 single point of a molecule in the DFT code, with a search for lower electronic states (2 atoms): 11 s on 8 vCPUs (AMD EPYC).", "RPBE single point of a molecule in the DFT code, with a search for lower electronic states (2 atoms): 6 s on 8 vCPUs (AMD EPYC).", "rev-vdW-DF2 single points on 2 structures in the DFT code, with a search for lower electronic states (82 atoms): 654 s on 16 vCPUs (AMD EPYC).", "RPBE single points on 2 structures in the DFT code, with a search for lower electronic states (82 atoms): 994 s on 16 vCPUs (Intel Xeon).", "r²SCAN+rVV10 force constants by finite differences in the DFT code, 3 runs (80 to 82 atoms): 1,432 to 3,326 s each on 16 vCPUs (AMD EPYC, Intel Xeon).", "r²SCAN+rVV10 force constants by finite differences in the DFT code (2 atoms): 19 s on 8 vCPUs (AMD EPYC)."]}